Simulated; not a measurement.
{"formula": "Bi2Se3", "space_group": "Pnma", "property": "point defect", "of": {"defect": "F on Se's site", "site": ["Se", "4c", 0.2161, 0.25, 0.3027]}, "method": {"name": "DD-RSH-CAM supercell at one k-point, with the atoms held where r²SCAN+rVV10 left them after a search in PBEsol, and corrected for its size", "program": "VASP 6.6.1, with our DFT code for the band gap and the permittivities, and pydefect 0.10.1 for the correction", "known_error": "Seventeen donors' levels were 0.19 eV from measured ones on average, but the six deeper than 0.1 eV were 0.4 off and the worst 1.7."}, "notes": ["Only the nearest neighbours are listed, so longer bonds may be left out.", "A shallow level's depth isn't the hybrid's own, since the model takes its mass and permittivity from the study in r²SCAN.", "The remaining notes are on the crystal's structure and ground state.", "A real form can lie above another if it is made at high pressure or temperature. DFT can also misrank two forms, as r²SCAN puts rutile above anatase, and hcp Co above bcc.", "Without spin–orbit coupling, the gap in r²SCAN+rVV10 of a compound of Pb, Bi or Po can be far wider than the real one, as it is in PbTe and Bi₂Te₃.", "With spin–orbit coupling a gap in r²SCAN+rVV10 is usually too narrow, so it needn't be nearer the real one than the gap without."], "caution": "Some of these results are doubtful; see the notes after them.", "structure": {"cell": {"a": 11.963, "b": 4.121, "c": 11.541}, "sites": [["Bi", "4c", 0.0147, 0.25, 0.171], ["Bi", "4c", 0.3449, 0.25, 0.9614], ["Se", "4c", 0.0534, 0.25, 0.633], ["Se", "4c", 0.2161, 0.25, 0.3027], ["Se", "4c", 0.3745, 0.25, 0.5531]], "relaxed_in": "r²SCAN+rVV10", "starting_structure": "a measured one from the Crystallography Open Database"}, "values": {"host_band_gap_eV": 1.47, "stable_charges": [1, 0], "transition_levels": [{"charges": "+1/0", "above_valence_band_eV": 1.47, "below_conduction_band_eV": 0.0, "kind": "shallow donor"}]}, "ground_state": {"method": "r²SCAN+rVV10", "program": "our DFT code", "energy_above_hull_meV_per_atom": 11, "magnetic_order": "none"}, "notes_on_the_results": {"notes": ["Charges from +1 to −1 were calculated, in a supercell of 60 atoms whose images lie 11.5 Å apart. There, at one mean-value k-point, away from Γ, VASP relaxed eleven defect structures with PBEsol, and then, with r²SCAN+rVV10, the best at each charge that the defect held. A relaxation stops, often at its first step in the second functional, once it is predicted to gain under 4 meV more in the first or 8 meV in the second, and that gain is counted. One that runs out of steps may have up to 50 meV left. The size correction (after Kumagai and Oba) uses a static permittivity of 19 to 109 by axis. Of three sites it is on the one that is lowest at a charge of +1, by 0.03 and 0.27 eV in PBEsol. Its other charges were started only there, and on another site its levels may differ.", "VASP then ran DD-RSH-CAM on two of the defect's structures and on the perfect cell, with the atoms held. Those are the states that were stable in r²SCAN or might become so, and the hybrid hasn't tested any other charge. The valence-band top is the perfect cell's highest level, moved by r²SCAN's step from its k-point to the true top, and the gap of 1.5 eV is DD-RSH-CAM's by our DFT code. These values leave out spin–orbit coupling, which narrows the ground state's gap by 0.48 eV. DD-RSH-CAM's share of exact exchange falls from 100% at short range to 7% at long range, which is the inverse of the crystal's electronic permittivity, and is half way between at 0.4 Å.", "As the Fermi level rises through the gap, the defect's charge goes from +1 to 0. (+1/0) is shallow: no deeper state of its electron was found, and a hydrogen-like model with a calculated band mass of 0.41 free-electron masses binds it by under 0.01 eV. No negative state was found to be stable in the gap (though the crossing (+1/−1) lies only 0.04 eV inside the conduction band).", "Counting from the valence-band top, the study from r²SCAN+rVV10's energies, in HSE06's gap of 1.5 eV, has (+1/−1) at 1.47 eV. That puts (+1/−1) 0.06 eV below HSE06's conduction-band bottom.", "At a charge of +1, it has 3 Bi at 2.46 to 2.68 Å and 1 Se at 3.50 Å, where Se had 3 Bi at 2.85 Å and 1 Se at 3.46 Å, and lies 0.9 Å off the site.", "The remaining notes are on the crystal's structure and ground state.", "The crystal lies 11 meV per atom above another structure of this formula, a measured one (COD 9011965) in space group R-3m.", "The ground state's band edges weren't searched for again with spin–orbit coupling, so its gap with that may be too wide."]}, "run_times": {"this_property": ["Our DFT code, r²SCAN DFPT permittivity and Born charges with their ground state (20 atoms, 40 k-points, further k-points of its own for the field's response): 2.7 min on 16 vCPUs (AMD EPYC).", "Our DFT code, RPA@r²SCAN dielectric matrix at one q-point with its ground state (20 atoms, 2 k-points, 2,373 empty bands, 100 eV screening cutoff): 1.8 min on 16 vCPUs (AMD EPYC).", "Our DFT code, DD-RSH-CAM single point (20 atoms, 32 k-points): 4.0 min on 32 vCPUs (AMD EPYC).", "Our DFT code, DD-RSH-CAM's screened stand-in single point with band energies (20 atoms, 32 k-points, bands at 5 k-points): 5.9 min on 32 vCPUs (AMD EPYC).", "Our DFT code, r²SCAN single point (20 atoms, 20 k-points): 21 s on 4 vCPUs (AMD EPYC).", "Our DFT code, r²SCAN single point (20 atoms, 84 k-points): 16 s on 16 vCPUs (AMD EPYC).", "Our DFT code, r²SCAN single point with band energies, 4 runs (20 atoms, 20 k-points): from 13 s (bands at 22 k-points) to 20 s (bands at 55 k-points) on 16 vCPUs (AMD EPYC), summing to 68 s.", "Our DFT code, r²SCAN single point with band energies (20 atoms, 32 k-points, bands at 4 k-points): 22 s on 4 vCPUs (AMD EPYC).", "Our DFT code, HSE06 single point with band energies (20 atoms, 32 k-points, bands at 5 k-points): 4.8 min on 32 vCPUs (AMD EPYC).", "Our DFT code, r²SCAN DFPT Γ-point phonons, permittivity and Born charges with their ground state (20 atoms, 40 k-points, further k-points of its own for the field's response): 4.8 min on 16 vCPUs (AMD EPYC).", "pydefect, finite-size charge corrections, 12 runs: 2 to 3 s each on 4 vCPUs, summing to 27 s.", "Its runs, timed or not, include those on the perfect crystal, and the semilocal search for the defect's structures."]}}